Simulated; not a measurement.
{"formula": "NaCdAs", "space_group": "Pnma", "property": "Bader charges", "method": {"name": "r²SCAN, with Bader's analysis of the density", "program": "our DFT code", "known_error": "In our tests on over 100 crystals, our DFT code's and VASP's mean charges of an element differed by 0.01 e in the median, and by about 0.3 e at most, in perchlorates, where our DFT code's match a calculation with all the electrons."}, "notes": ["A Bader charge is not an oxidation state: in a salt it's usually smaller, and in an alloy it also counts how the atoms share the space.", "Our own script averages the atoms' charges, and gives any maximum of the density on a bond between two like atoms of a non-metal or metalloid to those atoms."], "caution": "The crystal's structure or ground state is in some doubt; see the notes after the results.", "values": {"mean_charges_e": {"Na": 0.84, "Cd": 0.39, "As": -1.22}, "mean_basin_volumes_Å3": {"Na": 9.9, "Cd": 23.1, "As": 34.9}}, "structure": {"cell": {"a": 7.549, "b": 4.461, "c": 8.071}, "sites": [["Na", "4c", 0.018, 0.25, 0.1741], ["Cd", "4c", 0.1507, 0.25, 0.5749], ["As", "4c", 0.2782, 0.25, 0.8912]], "relaxed_in": "r²SCAN", "starting_structure": "a measured one from the Crystallography Open Database"}, "ground_state": {"method": "r²SCAN", "program": "our DFT code", "energy_above_hull_meV_per_atom": 0, "magnetic_order": "none"}, "notes_on_the_results": {"notes": ["The remaining notes are on the crystal's structure and ground state.", "Learned potentials relaxed some other structures of this formula and put them higher, and DFT didn't calculate them, so one may still be lower.", "In r²SCAN, a gap as narrow as this crystal's is often half the real one, or less."]}, "run_times": {"this_property": ["Our DFT code, r²SCAN single point with Bader charges (12 atoms, 320 k-points): 41 s on 4 vCPUs (AMD EPYC)."]}}